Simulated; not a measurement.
{"formula": "Li2PaSe3", "space_group": "Immm", "property": "refractive index and optical absorption", "method": {"name": "r²SCAN+rVV10 by independent particles, moved to HSE06's gap, without excitons, local fields, phonons or spin–orbit coupling", "program": "dft", "known_error": "We have no test on magnets, and in our tests on 54 other crystals with direct gaps over 1.2 eV, it missed the refractive index measured below the gap by 3% on average."}, "notes": ["Spin–orbit coupling, which is left out, splits a partly filled f shell, and may change the gap and this spectrum markedly.", "The onsets share the error of HSE06's gap. We have no test on such magnets, and in our tests on four magnetic dioxides of actinides HSE06 missed the measured gap by 0.3 eV on average.", "The remaining notes are on the crystal's structure and ground state.", "Few compounds of Pa have been made, so a missing competing phase is likelier than usual.", "A partly filled 5f shell has several states in r²SCAN, and a calculation can end in one that is up to 0.1 eV per atom above the lowest, with another gap and another ranking of the magnetic orders.", "r²SCAN puts the filled 5f levels of protactinium too high and the empty ones too low, so the real gap may be much wider than r²SCAN's.", "With spin–orbit coupling a gap in r²SCAN+rVV10 is usually too narrow, so it needn't be nearer the real one than the gap without.", "r²SCAN+rVV10 can choose the wrong magnetic order, or give one to a crystal that really has none."], "caution": "Some of these results are doubtful; see the notes after them.", "structure": {"cell": {"a": 4.101, "b": 5.675, "c": 11.802}, "sites": [["Li", "4i", 0, 0, 0.3388], ["Pa", "2a", 0, 0, 0], ["Se", "2d", 0.5, 0, 0.5], ["Se", "4j", 0.5, 0, 0.1678]], "relaxed_in": "r²SCAN+rVV10", "starting_structure": "a calculated one, made by putting other elements into a structure from the Materials Project or the Crystallography Open Database and relaxing it with the learned potential PET-OMat"}, "values": {"refractive_index_at_long_wavelengths": 2.43, "electronic_permittivity": 5.92, "refractive_index_at_589_nm": 2.61, "refractive_index_at_589_nm_by_polarisation": {"along a": 2.69, "along b": 2.6, "along c": 2.55}, "birefringence_at_long_wavelengths": 0.113, "birefringence_at_589_nm": 0.136, "abbe_number": null, "onset_of_direct_absorption_at_1_per_μm_eV": 2.06, "onset_above_band_gap_eV": 0.07, "onset_of_direct_absorption_at_10_per_μm_eV": 3.81, "direct_absorption_at_589_nm_per_μm": 1.5, "efficiency_of_an_ideal_solar_cell_0.5_μm_thick_by_direct_absorption_percent": 17.2}, "ground_state": {"method": "r²SCAN+rVV10", "program": "dft", "energy_above_hull_meV_per_atom": 0, "magnetic_order": "antiferromagnetic"}, "notes_on_the_results": {"notes": ["Every transition is moved up by 1.25 eV, which makes the least direct gap 2.01 eV, as in HSE06. That is also its band gap, to within 0.02 eV.", "The transition across r²SCAN+rVV10's least direct gap is forbidden or nearly so: its Kane energy 2|p|²/m is under 0.01 eV. The first transition at that point whose mean Kane energy is 1 eV or more lies 2.57 eV higher.", "Some polarisation reaches 1 per μm at 2.04 eV, and at 2.16 eV all of them do, a spread of 0.12 eV. By axis, it is first reached at 2.14 eV along a, 2.04 eV along b and 2.16 eV along c. In between, the strongest absorption falls back to 1.7 per μm, at 2.15 eV.", "Up to 9 eV, the mean ε₂, smoothed by 0.1 eV, has peaks of 0.52 at 2.5 eV, 9.0 at 4.8 eV, 6.4 at 6.2 eV and 9.9 at 8.3 eV.", "Light of 589 nm lies above the direct gap, so the index there is the real part of a complex one, which we haven't tested and which can change fast with the wavelength. The mean index rises by 0.0567 from 656 to 486 nm, for an Abbe number of 28.4, which doesn't count, since the crystal absorbs at or near those wavelengths.", "Sunlight (AM1.5G) offers 14.7 mA/cm² above the band gap of 1.99 eV, of which a film 500 nm thick on a mirror, with no reflection at its front, absorbs 11.1. With only the radiative loss of a perfect absorber with that gap, a film's efficiency would be 17.2%. That is as uncertain as the absorption near the edge.", "The shift exceeds the gap that it corrects, so the strength of the absorption near the edge is uncertain. Where that absorption is strong, the index is uncertain too, even at long wavelengths. In a magnet one shift for all transitions is crude, and those within an ion's own shell, which colour many such crystals, are missing. With Pa, spin–orbit coupling could lower the edge by anything from almost nothing to about 1.2 eV, and no value from this spectrum is corrected for that. If p, d or f levels of Pa form a band edge, spin–orbit coupling mixes them, which can brighten a weak or forbidden transition, though not one that parity forbids, and can shrink the spread between polarisations. r²SCAN+rVV10 misplaces the f levels of Pa, so the transitions from or to them are unreliable.", "The remaining notes are on the crystal's structure and ground state.", "The crystal's relaxation began in space group C2/m with 6 atoms in the primitive cell, and ended within 0.03 Å of the higher symmetry of space group Immm.", "The ground state's moments on protactinium are the spins alone, without the orbital moments that spin–orbit coupling brings. The real moments on protactinium, and their order, may be quite different, or they may vanish."]}, "run_times": {"this_property": ["HSE06 single point with band energies, 2 runs (12 atoms, 3×3×3 k-mesh, bands at 10 k-points, spin-polarised): 5.8 to 8.4 min each on 16 vCPUs (Intel Xeon).", "PBEsol+U single point, 2 runs (12 atoms, 8 k-points, spin-polarised): 19 to 31 s each on 4 vCPUs (Intel Xeon).", "PBEsol+U search for the lowest filling of the orbitals (12 atoms, 8 k-points, spin-polarised, light settings): 98 s on 4 vCPUs (Intel Xeon).", "r²SCAN+rVV10 single point with independent-particle optics, 2 runs (12 atoms, 180 k-points, spin-polarised): 3.0 min (1 k-point for the optics, 42 empty bands) and 20 min (76 empty bands, k·p interpolation between the k-points) on 16 vCPUs (Intel Xeon).", "Together these used 10 vCPU-hours."]}}